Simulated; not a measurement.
{"material": "amorphous Sc₀.₉Si₀.₁O₁.₅₅ on 4H-SiC", "family": "amorphous insulators on GaN and silicon carbide", "design": {"channel": "4H-SiC", "host": "Sc", "guest": "Si", "share": 0.1, "nitrogen": 0}, "what": "one periodic stack of amorphous Sc₀.₉Si₀.₁O₁.₅₅ and 4H-SiC(0001), with two interfaces", "formula": "Sc36C120H24O74Si124", "method": "Quenched from the melt with the learned potential PET-MAD, and partly relaxed in r²SCAN with the channel's inner planes held. The barriers use this stack's line-up, HSE06 edges for the channel, and dielectric-dependent PBE0 edges for the vibrating glass. The channel is two mirrored halves, whose backs are capped with hydrogen and face each other across a gap.", "check_against_measurements": {"summary": "Barriers for holes were compared with 18 photoemission values from three groups, mostly of simple oxides on GaN. A change of insulator within one group's values was 0.63 eV off, against 1.03 eV for predicting no change, but among the metal oxides alone it was hardly better than predicting no change. Barriers for electrons failed the same check (1.6 eV off, no better than no change), and oxynitrides, the interface's own dipole and the other properties are unchecked.", "properties": {"barrier for holes": {"bar": "missed, with an error in a change of 0.63 eV, where 0.5 was allowed and predicting no change gives 1.03", "least_change_taken_as_resolved": "0.65 eV"}}, "failed": {"barrier for electrons": "an error in a change of 1.63 eV, against a bar of 0.50 and 1.60 for predicting no change"}}, "known_limit": "Against 12 measured cases on GaN and SiC, ten of this method's conduction edges were within about 0.8 eV, as often high as low. MgO's was about 3 eV too low, and that of an oxide of Al and Ti 1.5 eV too high. So a change in the barrier for electrons between insulators was no better than predicting none.", "caveats": ["By our own rule, a cell is partly crystallised if its cations' strongest Bragg peak is over half a perfect crystal's. Glassy ones have 0.15 to 0.4 of it, and some lie between.", "The hybrid's gaps of these glasses can miss those of real films by about 2 eV either way. Silica's is 9.9 eV against a measured 8.9 (Afanas'ev and Stesmans, 2000), and MgO's barriers on GaN are 2.3 eV for holes and 0.1 for electrons, against a measured 1.2 and 2.8 (Supardan and colleagues, 2019)."], "quench_ps": 13.8, "partly_crystallised": false, "strongest_bragg_peak_of_the_cations": 0.218, "barriers_ev": {"electrons": 0.342, "holes": 2.684}, "r2scan_gap_at_one_k_point_ev": 2.107, "largest_force_left_ev_angstrom": 0.08, "structure_from_learned_potential": {"lattice_angstrom": [[9.228, 5.328, 0.0], [-9.228, 5.328, 0.0], [0.0, 0.0, 46.607]], "sites_fractional": [["Si", 0.999, 0.503, 0.5867], ["Si", 0.1718, 0.838, 0.5894], ["Si", 0.0013, 0.0042, 0.5892], ["Si", 0.1685, 0.3378, 0.5873], ["Si", 0.3312, 0.6682, 0.5869], ["Si", 0.3354, 0.1665, 0.5887], ["Si", 0.5005, 0.5058, 0.5891], ["Si", 0.6685, 0.8364, 0.5882], ["Si", 0.5054, 0.0068, 0.5883], ["Si", 0.6695, 0.3396, 0.589], ["Si", 0.8355, 0.6716, 0.5894], ["Si", 0.8383, 0.1726, 0.5866], ["C", 0.1663, 0.6699, 0.5741], ["C", 0.3371, 0.0029, 0.5745], ["C", 0.1686, 0.1689, 0.5754], ["C", 0.3352, 0.5032, 0.574], ["C", 0.5015, 0.8368, 0.5751], ["C", 0.5008, 0.3371, 0.5757], ["C", 0.6685, 0.6698, 0.5751], ["C", 0.8349, 0.0023, 0.5745], ["C", 0.6699, 0.1729, 0.5746], ["C", 0.8331, 0.5047, 0.5746], ["C", 0.0028, 0.8375, 0.5759], ["C", 0.0032, 0.3382, 0.5734], ["Si", 0.1664, 0.6674, 0.5339], ["Si", 0.3339, 0.0004, 0.5342], ["Si", 0.1669, 0.1666, 0.5344], ["Si", 0.3338, 0.5003, 0.5338], ["Si", 0.5003, 0.8341, 0.5342], ["Si", 0.5001, 0.334, 0.5346], ["Si", 0.667, 0.6669, 0.5344], ["Si", 0.8336, 0.9999, 0.5341], ["Si", 0.6668, 0.168, 0.5341], ["Si", 0.8328, 0.5008, 0.5341], ["Si", 0.0004, 0.834, 0.5348], ["Si", 0.0006, 0.3343, 0.5335], ["C", 0.1667, 0.5, 0.5206], ["C", 0.3333, 0.8333, 0.5206], ["C", 0.1667, 1.0, 0.5206], ["C", 0.3333, 0.3333, 0.5206], ["C", 0.5, 0.6667, 0.5206], ["C", 0.5, 0.1667, 0.5206], ["C", 0.6667, 0.5, 0.5206], ["C", 0.8333, 0.8333, 0.5206], ["C", 0.6667, 1.0, 0.5206], ["C", 0.8333, 0.3333, 0.5206], ["C", 0.0, 0.6667, 0.5206], ["C", 0.0, 0.1667, 0.5206], ["Si", 0.1667, 0.5, 0.4799], ["Si", 0.3333, 0.8333, 0.4799], ["Si", 0.1667, 1.0, 0.4799], ["Si", 0.3333, 0.3333, 0.4799], ["Si", 0.5, 0.6667, 0.4799], ["Si", 0.5, 0.1667, 0.4799], ["Si", 0.6667, 0.5, 0.4799], ["Si", 0.8333, 0.8333, 0.4799], ["Si", 0.6667, 1.0, 0.4799], ["Si", 0.8333, 0.3333, 0.4799], ["Si", 0.0, 0.6667, 0.4799], ["Si", 0.0, 0.1667, 0.4799], ["C", 0.1667, 0.6667, 0.4664], ["C", 0.3333, 0.0, 0.4664], ["C", 0.1667, 0.1667, 0.4664], ["C", 0.3333, 0.5, 0.4664], ["C", 0.5, 0.8333, 0.4664], ["C", 0.5, 0.3333, 0.4664], ["C", 0.6667, 0.6667, 0.4664], ["C", 0.8333, 0.0, 0.4664], ["C", 0.6667, 0.1667, 0.4664], ["C", 0.8333, 0.5, 0.4664], ["C", 0.0, 0.8333, 0.4664], ["C", 0.0, 0.3333, 0.4664], ["Si", 0.1667, 0.6667, 0.4259], ["Si", 0.3333, 0.0, 0.4259], ["Si", 0.1667, 0.1667, 0.4259], ["Si", 0.3333, 0.5, 0.4259], ["Si", 0.5, 0.8333, 0.4259], ["Si", 0.5, 0.3333, 0.4259], ["Si", 0.6667, 0.6667, 0.4259], ["Si", 0.8333, 0.0, 0.4259], ["Si", 0.6667, 0.1667, 0.4259], ["Si", 0.8333, 0.5, 0.4259], ["Si", 0.0, 0.8333, 0.4259], ["Si", 0.0, 0.3333, 0.4259], ["C", 1.0, 0.5, 0.4125], ["C", 0.1667, 0.8333, 0.4125], ["C", 0.0, 0.0, 0.4125], ["C", 0.1667, 0.3333, 0.4125], ["C", 0.3333, 0.6667, 0.4125], ["C", 0.3333, 0.1667, 0.4125], ["C", 0.5, 0.5, 0.4125], ["C", 0.6667, 0.8333, 0.4125], ["C", 0.5, 1.0, 0.4125], ["C", 0.6667, 0.3333, 0.4125], ["C", 0.8333, 0.6667, 0.4125], ["C", 0.8333, 0.1667, 0.4125], ["Si", 1.0, 0.5, 0.3719], ["Si", 0.1667, 0.8333, 0.3719], ["Si", 0.0, 0.0, 0.3719], ["Si", 0.1667, 0.3333, 0.3719], ["Si", 0.3333, 0.6667, 0.3719], ["Si", 0.3333, 0.1667, 0.3719], ["Si", 0.5, 0.5, 0.3719], ["Si", 0.6667, 0.8333, 0.3719], ["Si", 0.5, 1.0, 0.3719], ["Si", 0.6667, 0.3333, 0.3719], ["Si", 0.8333, 0.6667, 0.3719], ["Si", 0.8333, 0.1667, 0.3719], ["C", 0.1667, 0.6667, 0.3584], ["C", 0.3333, 0.0, 0.3584], ["C", 0.1667, 0.1667, 0.3584], ["C", 0.3333, 0.5, 0.3584], ["C", 0.5, 0.8333, 0.3584], ["C", 0.5, 0.3333, 0.3584], ["C", 0.6667, 0.6667, 0.3584], ["C", 0.8333, 0.0, 0.3584], ["C", 0.6667, 0.1667, 0.3584], ["C", 0.8333, 0.5, 0.3584], ["C", 0.0, 0.8333, 0.3584], ["C", 0.0, 0.3333, 0.3584], ["H", 0.1667, 0.6667, 0.3354], ["H", 0.3333, 0.0, 0.3354], ["H", 0.1667, 0.1667, 0.3354], ["H", 0.3333, 0.5, 0.3354], ["H", 0.5, 0.8333, 0.3354], ["H", 0.5, 0.3333, 0.3354], ["H", 0.6667, 0.6667, 0.3354], ["H", 0.8333, 0.0, 0.3354], ["H", 0.6667, 0.1667, 0.3354], ["H", 0.8333, 0.5, 0.3354], ["H", 0.0, 0.8333, 0.3354], ["H", 0.0, 0.3333, 0.3354], ["Si", 0.0005, 0.4994, 0.9988], ["Si", 0.1626, 0.8305, 0.9996], ["Si", 0.999, 0.9997, 0.9984], ["Si", 0.1673, 0.3326, 0.9989], ["Si", 0.336, 0.6675, 0.9998], ["Si", 0.3344, 0.1653, 0.9999], ["Si", 0.4994, 0.5, 0.9992], ["Si", 0.6675, 0.8336, 0.0009], ["Si", 0.497, 0.9954, 0.0007], ["Si", 0.668, 0.3352, 0.9996], ["Si", 0.8324, 0.6669, 0.9992], ["Si", 0.8347, 0.1687, 0.9992], ["C", 0.1672, 0.6655, 0.0129], ["C", 0.3317, 0.9983, 0.0135], ["C", 0.1672, 0.1656, 0.0126], ["C", 0.3336, 0.4995, 0.0129], ["C", 0.5008, 0.8329, 0.0142], ["C", 0.5007, 0.3341, 0.013], ["C", 0.6651, 0.6653, 0.0133], ["C", 0.8338, 0.0017, 0.0132], ["C", 0.6657, 0.1662, 0.0125], ["C", 0.834, 0.5003, 0.013], ["C", 0.998, 0.8333, 0.0129], ["C", 0.001, 0.3331, 0.0129], ["Si", 0.1665, 0.6662, 0.0536], ["Si", 0.3328, 0.9997, 0.054], ["Si", 0.1665, 0.1663, 0.0535], ["Si", 0.3333, 0.4999, 0.0537], ["Si", 0.5, 0.8332, 0.0543], ["Si", 0.5002, 0.3338, 0.0538], ["Si", 0.6662, 0.6661, 0.0538], ["Si", 0.8338, 0.0006, 0.0537], ["Si", 0.6667, 0.1668, 0.0536], ["Si", 0.8336, 0.5002, 0.0536], ["Si", 0.9995, 0.8334, 0.0535], ["Si", 0.0003, 0.3333, 0.0536], ["C", 0.1667, 0.5, 0.0674], ["C", 0.3333, 0.8333, 0.0674], ["C", 0.1667, 1.0, 0.0674], ["C", 0.3333, 0.3333, 0.0674], ["C", 0.5, 0.6667, 0.0674], ["C", 0.5, 0.1667, 0.0674], ["C", 0.6667, 0.5, 0.0674], ["C", 0.8333, 0.8333, 0.0674], ["C", 0.6667, 1.0, 0.0674], ["C", 0.8333, 0.3333, 0.0674], ["C", 0.0, 0.6667, 0.0674], ["C", 0.0, 0.1667, 0.0674], ["Si", 0.1667, 0.5, 0.108], ["Si", 0.3333, 0.8333, 0.108], ["Si", 0.1667, 1.0, 0.108], ["Si", 0.3333, 0.3333, 0.108], ["Si", 0.5, 0.6667, 0.108], ["Si", 0.5, 0.1667, 0.108], ["Si", 0.6667, 0.5, 0.108], ["Si", 0.8333, 0.8333, 0.108], ["Si", 0.6667, 1.0, 0.108], ["Si", 0.8333, 0.3333, 0.108], ["Si", 0.0, 0.6667, 0.108], ["Si", 0.0, 0.1667, 0.108], ["C", 0.1667, 0.6667, 0.1216], ["C", 0.3333, 0.0, 0.1216], ["C", 0.1667, 0.1667, 0.1216], ["C", 0.3333, 0.5, 0.1216], ["C", 0.5, 0.8333, 0.1216], ["C", 0.5, 0.3333, 0.1216], ["C", 0.6667, 0.6667, 0.1216], ["C", 0.8333, 0.0, 0.1216], ["C", 0.6667, 0.1667, 0.1216], ["C", 0.8333, 0.5, 0.1216], ["C", 0.0, 0.8333, 0.1216], ["C", 0.0, 0.3333, 0.1216], ["Si", 0.1667, 0.6667, 0.1621], ["Si", 0.3333, 0.0, 0.1621], ["Si", 0.1667, 0.1667, 0.1621], ["Si", 0.3333, 0.5, 0.1621], ["Si", 0.5, 0.8333, 0.1621], ["Si", 0.5, 0.3333, 0.1621], ["Si", 0.6667, 0.6667, 0.1621], ["Si", 0.8333, 0.0, 0.1621], ["Si", 0.6667, 0.1667, 0.1621], ["Si", 0.8333, 0.5, 0.1621], ["Si", 0.0, 0.8333, 0.1621], ["Si", 0.0, 0.3333, 0.1621], ["C", 1.0, 0.5, 0.1755], ["C", 0.1667, 0.8333, 0.1755], ["C", 0.0, 0.0, 0.1755], ["C", 0.1667, 0.3333, 0.1755], ["C", 0.3333, 0.6667, 0.1755], ["C", 0.3333, 0.1667, 0.1755], ["C", 0.5, 0.5, 0.1755], ["C", 0.6667, 0.8333, 0.1755], ["C", 0.5, 1.0, 0.1755], ["C", 0.6667, 0.3333, 0.1755], ["C", 0.8333, 0.6667, 0.1755], ["C", 0.8333, 0.1667, 0.1755], ["Si", 1.0, 0.5, 0.2161], ["Si", 0.1667, 0.8333, 0.2161], ["Si", 0.0, 0.0, 0.2161], ["Si", 0.1667, 0.3333, 0.2161], ["Si", 0.3333, 0.6667, 0.2161], ["Si", 0.3333, 0.1667, 0.2161], ["Si", 0.5, 0.5, 0.2161], ["Si", 0.6667, 0.8333, 0.2161], ["Si", 0.5, 1.0, 0.2161], ["Si", 0.6667, 0.3333, 0.2161], ["Si", 0.8333, 0.6667, 0.2161], ["Si", 0.8333, 0.1667, 0.2161], ["C", 0.1667, 0.6667, 0.2296], ["C", 0.3333, 0.0, 0.2296], ["C", 0.1667, 0.1667, 0.2296], ["C", 0.3333, 0.5, 0.2296], ["C", 0.5, 0.8333, 0.2296], ["C", 0.5, 0.3333, 0.2296], ["C", 0.6667, 0.6667, 0.2296], ["C", 0.8333, 0.0, 0.2296], ["C", 0.6667, 0.1667, 0.2296], ["C", 0.8333, 0.5, 0.2296], ["C", 0.0, 0.8333, 0.2296], ["C", 0.0, 0.3333, 0.2296], ["H", 0.1667, 0.6667, 0.2526], ["H", 0.3333, 0.0, 0.2526], ["H", 0.1667, 0.1667, 0.2526], ["H", 0.3333, 0.5, 0.2526], ["H", 0.5, 0.8333, 0.2526], ["H", 0.5, 0.3333, 0.2526], ["H", 0.6667, 0.6667, 0.2526], ["H", 0.8333, 0.0, 0.2526], ["H", 0.6667, 0.1667, 0.2526], ["H", 0.8333, 0.5, 0.2526], ["H", 0.0, 0.8333, 0.2526], ["H", 0.0, 0.3333, 0.2526], ["O", 0.8304, 0.8613, 0.7994], ["Sc", 0.5717, 0.439, 0.7615], ["Sc", 0.7085, 0.1223, 0.6504], ["O", 0.3584, 0.9884, 0.9142], ["Sc", 0.6437, 0.279, 0.7071], ["O", 0.2995, 0.4782, 0.8766], ["O", 0.6652, 0.335, 0.9637], ["O", 0.192, 0.8487, 0.6238], ["O", 0.6321, 0.7201, 0.681], ["O", 0.4893, 0.2877, 0.9095], ["O", 0.6567, 0.887, 0.9126], ["O", 0.6564, 0.4717, 0.6779], ["O", 0.2039, 0.2046, 0.9035], ["O", 0.7747, 0.0021, 0.8449], ["O", 0.3417, 0.1603, 0.6241], ["O", 0.5574, 0.6183, 0.8335], ["Sc", 0.836, 0.2287, 0.828], ["O", 0.4722, 0.0407, 0.7846], ["Sc", 0.3152, 0.3094, 0.9406], ["O", 0.6247, 0.4349, 0.8569], ["Sc", 0.6129, 0.979, 0.7646], ["O", 0.8702, 0.732, 0.6832], ["O", 0.4814, 0.8769, 0.6742], ["Sc", 0.8974, 0.3557, 0.9329], ["Sc", 0.6434, 0.9184, 0.7023], ["O", 0.46, 0.1662, 0.6777], ["O", 0.1789, 0.3324, 0.9639], ["Sc", 0.7062, 0.0393, 0.8853], ["Sc", 0.483, 0.3398, 0.6477], ["O", 0.0365, 0.5696, 0.6761], ["O", 0.0539, 0.3204, 0.6763], ["Sc", 0.0879, 0.2775, 0.8828], ["O", 0.7045, 0.8855, 0.7415], ["O", 0.5717, 0.8311, 0.803], ["Sc", 0.9736, 0.4081, 0.7028], ["O", 0.2194, 0.0253, 0.7333], ["Sc", 0.5171, 0.1499, 0.9397], ["O", 0.0363, 0.3214, 0.8421], ["Sc", 0.3047, 0.8211, 0.9413], ["O", 0.8099, 0.466, 0.9118], ["Sc", 0.9459, 0.5859, 0.7569], ["O", 0.6789, 0.1775, 0.9122], ["O", 0.1611, 0.825, 0.965], ["Si", 0.2274, 0.5757, 0.8886], ["Sc", 0.3976, 0.0374, 0.7455], ["O", 0.3497, 0.1735, 0.9642], ["Sc", 0.7818, 0.7625, 0.7605], ["O", 0.9035, 0.1425, 0.9032], ["Sc", 0.6678, 0.3225, 0.8852], ["O", 0.848, 0.1795, 0.6212], ["O", 0.8184, 0.6596, 0.9645], ["Sc", 0.1073, 0.5327, 0.8264], ["O", 0.9944, 0.0084, 0.6248], ["O", 0.8759, 0.4333, 0.8212], ["O", 0.5193, 0.0193, 0.6237], ["O", 0.8357, 0.1732, 0.9634], ["Sc", 0.7266, 0.4962, 0.8195], ["O", 0.6677, 0.8308, 0.6238], ["O", 0.4825, 0.983, 0.9652], ["O", 0.3559, 0.6827, 0.9648], ["Sc", 0.4905, 0.1521, 0.8218], ["Sc", 0.275, 0.7228, 0.7004], ["O", 0.7838, 0.3017, 0.6759], ["Sc", 0.108, 0.1938, 0.6555], ["O", 0.5841, 0.5916, 0.9101], ["O", 0.9913, 0.5027, 0.6218], ["O", 0.8216, 0.4124, 0.7313], ["O", 0.9937, 0.4887, 0.9641], ["Sc", 0.0644, 0.8747, 0.7066], ["O", 0.3162, 0.3156, 0.6716], ["Sc", 0.5212, 0.707, 0.9352], ["O", 0.6696, 0.8363, 0.9656], ["Sc", 0.3061, 0.1831, 0.7018], ["O", 0.7923, 0.012, 0.6725], ["O", 0.3411, 0.6973, 0.9102], ["O", 0.6737, 0.3525, 0.6246], ["O", 0.4966, 0.5128, 0.6245], ["Sc", 0.5067, 0.5181, 0.8718], ["Sc", 0.8531, 0.5204, 0.6508], ["Si", 0.7015, 0.6249, 0.6943], ["O", 0.5558, 0.3364, 0.7995], ["O", 0.098, 0.046, 0.6837], ["Sc", 0.4781, 0.699, 0.6506], ["O", 0.6078, 0.0828, 0.7266], ["Sc", 0.1454, 0.4948, 0.6483], ["O", 0.0816, 0.4424, 0.9044], ["Si", 0.749, 0.9384, 0.8127], ["O", 0.4789, 0.2666, 0.7338], ["O", 0.1803, 0.639, 0.8618], ["Si", 0.4879, 0.6483, 0.8058], ["Sc", 0.3115, 0.1081, 0.8894], ["O", 0.4968, 0.4973, 0.9628], ["O", 0.6563, 0.1772, 0.8516], ["O", 0.7781, 0.0856, 0.7939], ["Sc", 0.8359, 0.8608, 0.6509], ["O", 0.341, 0.1113, 0.8488], ["O", 0.6642, 0.5938, 0.7278], ["Sc", 0.2628, 0.6509, 0.7659], ["O", 0.7734, 0.576, 0.779], ["O", 0.9875, 0.0023, 0.9637], ["Sc", 0.346, 0.974, 0.6514], ["O", 0.1298, 0.5677, 0.7321], ["O", 0.3881, 0.8248, 0.7415], ["Sc", 0.6888, 0.5159, 0.9382], ["O", 0.3104, 0.5926, 0.6767], ["O", 0.9564, 0.765, 0.7423], ["O", 0.3207, 0.6567, 0.6218], ["O", 0.8379, 0.677, 0.6251], ["O", 0.227, 0.867, 0.6873], ["O", 0.1638, 0.3428, 0.6222], ["Sc", 0.8344, 0.0075, 0.9414], ["O", 0.5234, 0.5939, 0.7758], ["O", 0.1015, 0.6348, 0.7877], ["O", 0.3142, 0.5903, 0.8051]]}, "structure_after_r2scan": {"lattice_angstrom": [[9.228, 5.328, 0.0], [-9.228, 5.328, 0.0], [0.0, 0.0, 46.607]], "sites_fractional": [["Si", 0.9982, 0.5004, 0.5859], ["Si", 0.1668, 0.8344, 0.5884], ["Si", 0.9994, 0.0016, 0.5883], ["Si", 0.1666, 0.3349, 0.5871], ["Si", 0.3296, 0.6655, 0.5874], ["Si", 0.3319, 0.1648, 0.5885], ["Si", 0.4988, 0.5029, 0.5892], ["Si", 0.6668, 0.835, 0.5885], ["Si", 0.5006, 0.0027, 0.5889], ["Si", 0.6675, 0.3368, 0.5888], ["Si", 0.834, 0.6693, 0.5881], ["Si", 0.8347, 0.1689, 0.5874], ["C", 0.1656, 0.668, 0.5741], ["C", 0.3342, 0.0009, 0.5748], ["C", 0.1666, 0.1669, 0.575], ["C", 0.3338, 0.5011, 0.5743], ["C", 0.4995, 0.8347, 0.5756], ["C", 0.4987, 0.3346, 0.5759], ["C", 0.6662, 0.6681, 0.5753], ["C", 0.8327, 0.0003, 0.5746], ["C", 0.6665, 0.1693, 0.5751], ["C", 0.8317, 0.5021, 0.5743], ["C", 0.0002, 0.8353, 0.575], ["C", 0.0004, 0.3344, 0.5737], ["Si", 0.1666, 0.6671, 0.5338], ["Si", 0.3337, 0.0002, 0.5342], ["Si", 0.1666, 0.1663, 0.5342], ["Si", 0.3336, 0.5001, 0.5339], ["Si", 0.5, 0.8337, 0.5344], ["Si", 0.4996, 0.3335, 0.5346], ["Si", 0.6664, 0.6668, 0.5343], ["Si", 0.8331, 0.9996, 0.5341], ["Si", 0.6663, 0.1671, 0.5343], ["Si", 0.8326, 0.5003, 0.5338], ["Si", 0.0, 0.8336, 0.5342], ["Si", 0.0, 0.3333, 0.5336], ["C", 0.1667, 0.5, 0.5206], ["C", 0.3333, 0.8333, 0.5206], ["C", 0.1667, 1.0, 0.5206], ["C", 0.3333, 0.3333, 0.5206], ["C", 0.5, 0.6667, 0.5206], ["C", 0.5, 0.1667, 0.5206], ["C", 0.6667, 0.5, 0.5206], ["C", 0.8333, 0.8333, 0.5206], ["C", 0.6667, 1.0, 0.5206], ["C", 0.8333, 0.3333, 0.5206], ["C", 0.0, 0.6667, 0.5206], ["C", 0.0, 0.1667, 0.5206], ["Si", 0.1667, 0.5, 0.4799], ["Si", 0.3333, 0.8333, 0.4799], ["Si", 0.1667, 1.0, 0.4799], ["Si", 0.3333, 0.3333, 0.4799], ["Si", 0.5, 0.6667, 0.4799], ["Si", 0.5, 0.1667, 0.4799], ["Si", 0.6667, 0.5, 0.4799], ["Si", 0.8333, 0.8333, 0.4799], ["Si", 0.6667, 1.0, 0.4799], ["Si", 0.8333, 0.3333, 0.4799], ["Si", 0.0, 0.6667, 0.4799], ["Si", 0.0, 0.1667, 0.4799], ["C", 0.1667, 0.6667, 0.4664], ["C", 0.3333, 0.0, 0.4664], ["C", 0.1667, 0.1667, 0.4664], ["C", 0.3333, 0.5, 0.4664], ["C", 0.5, 0.8333, 0.4664], ["C", 0.5, 0.3333, 0.4664], ["C", 0.6667, 0.6667, 0.4664], ["C", 0.8333, 0.0, 0.4664], ["C", 0.6667, 0.1667, 0.4664], ["C", 0.8333, 0.5, 0.4664], ["C", 0.0, 0.8333, 0.4664], ["C", 0.0, 0.3333, 0.4664], ["Si", 0.1667, 0.6667, 0.4259], ["Si", 0.3333, 0.0, 0.4259], ["Si", 0.1667, 0.1667, 0.4259], ["Si", 0.3333, 0.5, 0.4259], ["Si", 0.5, 0.8333, 0.4259], ["Si", 0.5, 0.3333, 0.4259], ["Si", 0.6667, 0.6667, 0.4259], ["Si", 0.8333, 0.0, 0.4259], ["Si", 0.6667, 0.1667, 0.4259], ["Si", 0.8333, 0.5, 0.4259], ["Si", 0.0, 0.8333, 0.4259], ["Si", 0.0, 0.3333, 0.4259], ["C", 1.0, 0.5, 0.4125], ["C", 0.1667, 0.8333, 0.4125], ["C", 0.0, 0.0, 0.4125], ["C", 0.1667, 0.3333, 0.4125], ["C", 0.3333, 0.6667, 0.4125], ["C", 0.3333, 0.1667, 0.4125], ["C", 0.5, 0.5, 0.4125], ["C", 0.6667, 0.8333, 0.4125], ["C", 0.5, 1.0, 0.4125], ["C", 0.6667, 0.3333, 0.4125], ["C", 0.8333, 0.6667, 0.4125], ["C", 0.8333, 0.1667, 0.4125], ["Si", 1.0, 0.5, 0.3719], ["Si", 0.1667, 0.8333, 0.3719], ["Si", 0.0, 0.0, 0.3719], ["Si", 0.1667, 0.3333, 0.3719], ["Si", 0.3333, 0.6667, 0.3719], ["Si", 0.3333, 0.1667, 0.3719], ["Si", 0.5, 0.5, 0.3719], ["Si", 0.6667, 0.8333, 0.3719], ["Si", 0.5, 1.0, 0.3719], ["Si", 0.6667, 0.3333, 0.3719], ["Si", 0.8333, 0.6667, 0.3719], ["Si", 0.8333, 0.1667, 0.3719], ["C", 0.1667, 0.6667, 0.3584], ["C", 0.3333, 0.0, 0.3584], ["C", 0.1667, 0.1667, 0.3584], ["C", 0.3333, 0.5, 0.3584], ["C", 0.5, 0.8333, 0.3584], ["C", 0.5, 0.3333, 0.3584], ["C", 0.6667, 0.6667, 0.3584], ["C", 0.8333, 0.0, 0.3584], ["C", 0.6667, 0.1667, 0.3584], ["C", 0.8333, 0.5, 0.3584], ["C", 0.0, 0.8333, 0.3584], ["C", 0.0, 0.3333, 0.3584], ["H", 0.1667, 0.6667, 0.3354], ["H", 0.3333, 0.0, 0.3354], ["H", 0.1667, 0.1667, 0.3354], ["H", 0.3333, 0.5, 0.3354], ["H", 0.5, 0.8333, 0.3354], ["H", 0.5, 0.3333, 0.3354], ["H", 0.6667, 0.6667, 0.3354], ["H", 0.8333, 0.0, 0.3354], ["H", 0.6667, 0.1667, 0.3354], ["H", 0.8333, 0.5, 0.3354], ["H", 0.0, 0.8333, 0.3354], ["H", 0.0, 0.3333, 0.3354], ["Si", 0.0004, 0.4983, 0.9993], ["Si", 0.1635, 0.83, 0.9998], ["Si", 0.9988, 0.9982, 0.9988], ["Si", 0.1671, 0.3316, 0.9991], ["Si", 0.3358, 0.6668, 0.0006], ["Si", 0.3347, 0.1648, 0.9999], ["Si", 0.4989, 0.4985, 0.9993], ["Si", 0.6668, 0.8314, 0.0015], ["Si", 0.4973, 0.9949, 0.001], ["Si", 0.6678, 0.3337, 0.9999], ["Si", 0.8331, 0.6661, 0.9997], ["Si", 0.8341, 0.1666, 0.9997], ["C", 0.167, 0.6647, 0.0131], ["C", 0.332, 0.9981, 0.0134], ["C", 0.1674, 0.1648, 0.0125], ["C", 0.3333, 0.4985, 0.013], ["C", 0.5009, 0.8324, 0.0145], ["C", 0.5006, 0.3331, 0.013], ["C", 0.6651, 0.6637, 0.0135], ["C", 0.8335, 0.0002, 0.0134], ["C", 0.6659, 0.1654, 0.0126], ["C", 0.834, 0.4992, 0.0131], ["C", 0.9988, 0.8325, 0.013], ["C", 0.0009, 0.3318, 0.0129], ["Si", 0.1664, 0.666, 0.0537], ["Si", 0.3327, 0.9997, 0.0539], ["Si", 0.1666, 0.166, 0.0535], ["Si", 0.3333, 0.4996, 0.0537], ["Si", 0.5001, 0.8332, 0.0544], ["Si", 0.5002, 0.3336, 0.0538], ["Si", 0.666, 0.6656, 0.0539], ["Si", 0.8336, 0.0003, 0.0539], ["Si", 0.6666, 0.1665, 0.0538], ["Si", 0.8335, 0.4999, 0.0537], ["Si", 0.9997, 0.8332, 0.0536], ["Si", 0.0003, 0.333, 0.0536], ["C", 0.1667, 0.5, 0.0674], ["C", 0.3333, 0.8333, 0.0674], ["C", 0.1667, 1.0, 0.0674], ["C", 0.3333, 0.3333, 0.0674], ["C", 0.5, 0.6667, 0.0674], ["C", 0.5, 0.1667, 0.0674], ["C", 0.6667, 0.5, 0.0674], ["C", 0.8333, 0.8333, 0.0674], ["C", 0.6667, 1.0, 0.0674], ["C", 0.8333, 0.3333, 0.0674], ["C", 0.0, 0.6667, 0.0674], ["C", 0.0, 0.1667, 0.0674], ["Si", 0.1667, 0.5, 0.108], ["Si", 0.3333, 0.8333, 0.108], ["Si", 0.1667, 1.0, 0.108], ["Si", 0.3333, 0.3333, 0.108], ["Si", 0.5, 0.6667, 0.108], ["Si", 0.5, 0.1667, 0.108], ["Si", 0.6667, 0.5, 0.108], ["Si", 0.8333, 0.8333, 0.108], ["Si", 0.6667, 1.0, 0.108], ["Si", 0.8333, 0.3333, 0.108], ["Si", 0.0, 0.6667, 0.108], ["Si", 0.0, 0.1667, 0.108], ["C", 0.1667, 0.6667, 0.1216], ["C", 0.3333, 0.0, 0.1216], ["C", 0.1667, 0.1667, 0.1216], ["C", 0.3333, 0.5, 0.1216], ["C", 0.5, 0.8333, 0.1216], ["C", 0.5, 0.3333, 0.1216], ["C", 0.6667, 0.6667, 0.1216], ["C", 0.8333, 0.0, 0.1216], ["C", 0.6667, 0.1667, 0.1216], ["C", 0.8333, 0.5, 0.1216], ["C", 0.0, 0.8333, 0.1216], ["C", 0.0, 0.3333, 0.1216], ["Si", 0.1667, 0.6667, 0.1621], ["Si", 0.3333, 0.0, 0.1621], ["Si", 0.1667, 0.1667, 0.1621], ["Si", 0.3333, 0.5, 0.1621], ["Si", 0.5, 0.8333, 0.1621], ["Si", 0.5, 0.3333, 0.1621], ["Si", 0.6667, 0.6667, 0.1621], ["Si", 0.8333, 0.0, 0.1621], ["Si", 0.6667, 0.1667, 0.1621], ["Si", 0.8333, 0.5, 0.1621], ["Si", 0.0, 0.8333, 0.1621], ["Si", 0.0, 0.3333, 0.1621], ["C", 1.0, 0.5, 0.1755], ["C", 0.1667, 0.8333, 0.1755], ["C", 0.0, 0.0, 0.1755], ["C", 0.1667, 0.3333, 0.1755], ["C", 0.3333, 0.6667, 0.1755], ["C", 0.3333, 0.1667, 0.1755], ["C", 0.5, 0.5, 0.1755], ["C", 0.6667, 0.8333, 0.1755], ["C", 0.5, 1.0, 0.1755], ["C", 0.6667, 0.3333, 0.1755], ["C", 0.8333, 0.6667, 0.1755], ["C", 0.8333, 0.1667, 0.1755], ["Si", 1.0, 0.5, 0.2161], ["Si", 0.1667, 0.8333, 0.2161], ["Si", 0.0, 0.0, 0.2161], ["Si", 0.1667, 0.3333, 0.2161], ["Si", 0.3333, 0.6667, 0.2161], ["Si", 0.3333, 0.1667, 0.2161], ["Si", 0.5, 0.5, 0.2161], ["Si", 0.6667, 0.8333, 0.2161], ["Si", 0.5, 1.0, 0.2161], ["Si", 0.6667, 0.3333, 0.2161], ["Si", 0.8333, 0.6667, 0.2161], ["Si", 0.8333, 0.1667, 0.2161], ["C", 0.1667, 0.6667, 0.2296], ["C", 0.3333, 0.0, 0.2296], ["C", 0.1667, 0.1667, 0.2296], ["C", 0.3333, 0.5, 0.2296], ["C", 0.5, 0.8333, 0.2296], ["C", 0.5, 0.3333, 0.2296], ["C", 0.6667, 0.6667, 0.2296], ["C", 0.8333, 0.0, 0.2296], ["C", 0.6667, 0.1667, 0.2296], ["C", 0.8333, 0.5, 0.2296], ["C", 0.0, 0.8333, 0.2296], ["C", 0.0, 0.3333, 0.2296], ["H", 0.1667, 0.6667, 0.2526], ["H", 0.3333, 0.0, 0.2526], ["H", 0.1667, 0.1667, 0.2526], ["H", 0.3333, 0.5, 0.2526], ["H", 0.5, 0.8333, 0.2526], ["H", 0.5, 0.3333, 0.2526], ["H", 0.6667, 0.6667, 0.2526], ["H", 0.8333, 0.0, 0.2526], ["H", 0.6667, 0.1667, 0.2526], ["H", 0.8333, 0.5, 0.2526], ["H", 0.0, 0.8333, 0.2526], ["H", 0.0, 0.3333, 0.2526], ["O", 0.8231, 0.8265, 0.8028], ["Sc", 0.5914, 0.4164, 0.7626], ["Sc", 0.6948, 0.0663, 0.6509], ["O", 0.3637, 0.9858, 0.9141], ["Sc", 0.6404, 0.246, 0.7075], ["O", 0.3022, 0.4455, 0.8866], ["O", 0.6648, 0.3318, 0.9638], ["O", 0.1747, 0.8407, 0.6231], ["O", 0.6286, 0.6918, 0.6823], ["O", 0.4892, 0.2895, 0.9059], ["O", 0.6403, 0.8771, 0.9146], ["O", 0.6654, 0.4538, 0.6782], ["O", 0.1882, 0.1694, 0.906], ["O", 0.7612, 0.9695, 0.8466], ["O", 0.3323, 0.159, 0.6244], ["O", 0.5163, 0.585, 0.8385], ["Sc", 0.8402, 0.1954, 0.8294], ["O", 0.4667, 0.0104, 0.7867], ["Sc", 0.3081, 0.303, 0.94], ["O", 0.6651, 0.454, 0.8574], ["Sc", 0.6062, 0.9476, 0.7658], ["O", 0.8738, 0.7182, 0.6827], ["O", 0.5069, 0.8615, 0.677], ["Sc", 0.896, 0.3498, 0.9345], ["Sc", 0.6658, 0.8937, 0.7035], ["O", 0.4557, 0.1531, 0.6781], ["O", 0.1784, 0.33, 0.9639], ["Sc", 0.695, 0.0231, 0.8866], ["Sc", 0.4875, 0.3327, 0.6485], ["O", 0.0048, 0.5291, 0.6748], ["O", 0.0614, 0.305, 0.6757], ["Sc", 0.0822, 0.2516, 0.8851], ["O", 0.711, 0.8623, 0.7439], ["O", 0.5636, 0.7963, 0.8038], ["Sc", 0.9639, 0.376, 0.7014], ["O", 0.2247, 0.0034, 0.7317], ["Sc", 0.5169, 0.1472, 0.9401], ["O", 0.0432, 0.2876, 0.8432], ["Sc", 0.3055, 0.8165, 0.9416], ["O", 0.8114, 0.4591, 0.9127], ["Sc", 0.9545, 0.5676, 0.7539], ["O", 0.6788, 0.172, 0.9128], ["O", 0.1648, 0.8249, 0.9651], ["Si", 0.2274, 0.5494, 0.8911], ["Sc", 0.4007, 0.0199, 0.7476], ["O", 0.3515, 0.1746, 0.9639], ["Sc", 0.7904, 0.7402, 0.7624], ["O", 0.8939, 0.1194, 0.9033], ["Sc", 0.6766, 0.3178, 0.8851], ["O", 0.8362, 0.1683, 0.622], ["O", 0.8222, 0.66, 0.9649], ["Sc", 0.1155, 0.4957, 0.8258], ["O", 0.9955, 0.0032, 0.624], ["O", 0.891, 0.4013, 0.8223], ["O", 0.5034, 0.0075, 0.6248], ["O", 0.8341, 0.1675, 0.9638], ["Sc", 0.7543, 0.4748, 0.8195], ["O", 0.6681, 0.8339, 0.6247], ["O", 0.4838, 0.9836, 0.9654], ["O", 0.3561, 0.6819, 0.9656], ["Sc", 0.4966, 0.1291, 0.8226], ["Sc", 0.3035, 0.721, 0.7012], ["O", 0.767, 0.2309, 0.6795], ["Sc", 0.1233, 0.1864, 0.6542], ["O", 0.5997, 0.5956, 0.911], ["O", 0.9916, 0.4982, 0.6209], ["O", 0.8173, 0.3883, 0.731], ["O", 0.9945, 0.4875, 0.9645], ["Sc", 0.0743, 0.8563, 0.7048], ["O", 0.3261, 0.3132, 0.6734], ["Sc", 0.5174, 0.6951, 0.9368], ["O", 0.6678, 0.8298, 0.9663], ["Sc", 0.3134, 0.1749, 0.7028], ["O", 0.8131, 0.9864, 0.674], ["O", 0.3316, 0.6817, 0.9115], ["O", 0.6718, 0.3533, 0.6243], ["O", 0.4973, 0.508, 0.625], ["Sc", 0.5131, 0.4923, 0.8756], ["Sc", 0.8513, 0.5173, 0.648], ["Si", 0.7081, 0.6055, 0.695], ["O", 0.5817, 0.3142, 0.8004], ["O", 0.1273, 0.0293, 0.6796], ["Sc", 0.4782, 0.676, 0.6503], ["O", 0.6024, 0.0592, 0.7303], ["Sc", 0.1388, 0.4831, 0.6479], ["O", 0.0713, 0.4215, 0.9048], ["Si", 0.7385, 0.9036, 0.8146], ["O", 0.4796, 0.2447, 0.7357], ["O", 0.1947, 0.6016, 0.8607], ["Si", 0.4823, 0.6135, 0.807], ["Sc", 0.3108, 0.0983, 0.8892], ["O", 0.4959, 0.4943, 0.9627], ["O", 0.6618, 0.1633, 0.8523], ["O", 0.7725, 0.0515, 0.7955], ["Sc", 0.8444, 0.8466, 0.6492], ["O", 0.3526, 0.1126, 0.8488], ["O", 0.6753, 0.5752, 0.7287], ["Sc", 0.2566, 0.6209, 0.7648], ["O", 0.7936, 0.5571, 0.7793], ["O", 0.9863, 0.9997, 0.964], ["Sc", 0.3229, 0.9721, 0.6498], ["O", 0.1297, 0.5508, 0.7302], ["O", 0.3909, 0.8025, 0.7435], ["Sc", 0.6953, 0.5162, 0.939], ["O", 0.3072, 0.5797, 0.676], ["O", 0.9645, 0.7513, 0.7415], ["O", 0.3209, 0.6525, 0.6225], ["O", 0.8371, 0.6741, 0.6239], ["O", 0.2277, 0.8349, 0.6847], ["O", 0.1645, 0.3364, 0.6222], ["Sc", 0.8293, 0.998, 0.9424], ["O", 0.5433, 0.564, 0.7798], ["O", 0.0975, 0.6015, 0.7869], ["O", 0.3083, 0.5468, 0.8011]]}, "definitions": "The barrier for holes is the channel's valence edge less the insulator's, and that for electrons is the insulator's conduction edge less the channel's. By our own rule, the glass's valence edge passes over one filled level for every 20 anions, which in oxides usually puts it 0.2 to 0.7 eV under the highest, and with nitrogen can put it further. Its conduction edge passes over up to as many empty levels that are spread over fewer than ten atoms.", "run_times": ["r²SCAN and HSE06 on the channel's crystal (8 atoms): 8 s on 16 vCPUs (Intel Xeon).", "melt, quench and vibrations of the glass with PET-MAD, 6 runs (107 atoms): 1,843 to 2,151 s each on 4 vCPUs (AMD EPYC).", "r²SCAN relaxation of the glass in the DFT code, 6 runs (107 atoms): 164 to 900 s each on 16 vCPUs (AMD EPYC, Intel Xeon).", "levels of the glass in the DFT code, once with HSE06 and twice with dielectric-dependent PBE0, 6 runs (107 atoms): 231 to 603 s each on 16 vCPUs (AMD EPYC, Intel Xeon).", "melt and quench of the insulator on the channel with PET-MAD, 10 runs (282 atoms): 779 to 1,860 s each on 16 vCPUs (AMD EPYC, Intel Xeon).", "r²SCAN relaxation of the stack in the DFT code, 10 runs (378 atoms): 153 to 546 s each on 16 vCPUs (AMD EPYC, Intel Xeon)."]}